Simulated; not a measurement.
{"material": "amorphous Al₇₅Si₂₅ oxide", "family": "silicate glasses and oxynitrides", "design": {"base": "Al", "second": "Si", "second_percent": 25, "third": null, "third_percent": 0, "fourth": null, "fourth_percent": 0, "nitrogen": 0}, "nominal_atomic_percent": {"Al": 28.57, "O": 61.9, "Si": 9.52}, "method": "One cell of this glass, which learned potentials quenched from the melt and DFT then relaxed. One cell's values scatter about the glass's. Springs kept the hot anions from pairing. So fast a quench leaves more disorder than a real glass has, and the composition may really crystallise or unmix. VASP then calculated the cells in r²SCAN+rVV10 at one k-point, without spin. A cell counts as relaxed if no force is over 0.15 eV/Å. A learned potential proposes how the ions follow a strain or a field, and directions in which it slides are pinned. That can leave one cell's modulus a fifth too high. The moduli are Voigt's averages, an upper bound. Neighbours are counted within 1.32 times the cation's usual distance to its three nearest anions, and their means are over the cations. The mean bond length averages each kind of bond's median. The formation energy is from the elements' crystals and molecules, whose runs had their own cutoff and k-meshes, with no correction. The electrons' responses are plain r²SCAN's. The spectrum is of independent electrons on a finer mesh, with the empty bands raised by HSE06's shift. Tauc's line is fitted where α is 30,000 to 200,000 per cm, and no gap is given where it ends well below the cells' lowest transitions. The index is at 633 nm, from ε∞ in a finite field, with that spectrum's dispersion.", "check_against_measurements": {"summary": "Against measurements on dense films and bulk glasses of oxides and oxynitrides, this method's mean error, and its root-mean-square error in a change, were: density 1% low and 5% (45 cases); Young's modulus 18% low and 21% (29 cases); index 1% high and 3% (34 cases); dielectric constant κ 3% low and 37% (76 cases); Tauc gap 13% low and 23% (31 cases, and 1 with no value). Over amorphous materials of all sorts, they were 1% high and 2% for 50 bond lengths, and 1% high and 13% for 53 coordination numbers. No formation energy or thermal conductivity was compared.", "properties": {"density": {"bar": "met", "least_change_taken_as_resolved": "12%"}, "Young's modulus": {"bar": "missed, with an error in a change of 21% (23% among films), against a bar of 11% and 64% for predicting no change", "least_change_taken_as_resolved": "26%"}, "refractive index": {"bar": "missed, with an error in a change of 4.1% among films, against a bar of 3.5% and 19% for predicting no change", "least_change_taken_as_resolved": "7%"}, "dielectric constant κ": {"bar": "missed, with an error in a change of 37% (45% among films), against a bar of 15% and 90% for predicting no change", "least_change_taken_as_resolved": "45%"}, "Tauc gap": {"bar": "missed, with an error in a change of 23%, against a bar of 9% and 39% for predicting no change", "least_change_taken_as_resolved": "26%"}, "mean bond length": {"bar": "missed, with an error in a change of 2.7% among films, against a bar of 2% and 22% for predicting no change", "least_change_taken_as_resolved": "4%"}, "mean coordination number": {"bar": "missed, with an error in a change of 13% (15% among films), against a bar of 10% and 69% for predicting no change", "least_change_taken_as_resolved": "17%"}}}, "atoms_in_the_cell": {"Al": 28, "O": 60, "Si": 9}, "density_g_per_cm3": 2.984, "youngs_modulus_gpa": 136.257, "mean_coordination": 4.459, "mean_bond_length_angstrom": 1.772, "formation_energy_ev_per_atom": -3.147, "static_dielectric_constant": 7.951, "refractive_index": 1.631, "tauc_gap_ev": 5.961, "bulk_modulus_gpa": 87.037, "shear_modulus_gpa": 54.983, "electronic_dielectric_constant": 2.624, "hse06_gap_between_levels_at_gamma_ev": 5.894, "failures": [], "structure_from_the_learned_potential": {"cubic_cell_side_angstrom": 10.319, "positions_angstrom": {"Al": [[2.789, 6.014, 2.506], [8.136, 9.944, 4.492], [1.053, 0.845, 2.087], [9.332, 2.716, 2.238], [4.669, 3.818, 4.342], [7.754, 5.903, 0.376], [8.603, 2.526, 9.81], [9.842, 3.695, 4.908], [0.255, 5.102, 0.8], [5.462, 9.199, 5.773], [6.307, 6.118, 6.157], [9.564, 6.653, 5.874], [2.847, 0.561, 4.637], [7.891, 0.289, 7.509], [5.015, 7.286, 0.68], [0.877, 3.341, 8.838], [3.795, 8.936, 2.953], [8.006, 9.57, 9.951], [6.507, 7.568, 3.483], [2.287, 2.982, 5.766], [8.648, 7.582, 8.255], [7.074, 4.573, 3.311], [9.092, 7.219, 2.859], [2.02, 3.488, 3.076], [2.668, 6.19, 9.764], [8.577, 4.735, 7.689], [1.012, 8.567, 3.946], [6.159, 3.139, 1.25]], "O": [[7.954, 8.588, 3.396], [1.893, 10.122, 3.334], [9.427, 8.471, 9.968], [3.674, 6.106, 0.993], [7.205, 9.835, 1.117], [10.159, 7.154, 4.336], [6.903, 4.404, 7.24], [1.36, 7.209, 0.179], [5.826, 3.265, 3.055], [9.532, 0.795, 1.846], [1.258, 3.947, 4.755], [9.465, 3.399, 8.425], [8.396, 0.842, 9.338], [3.255, 0.655, 9.672], [6.032, 4.944, 4.808], [7.653, 6.249, 3.37], [1.614, 1.187, 5.824], [9.599, 0.094, 7.061], [3.802, 4.068, 6.034], [2.531, 7.641, 3.212], [7.104, 9.891, 5.906], [10.289, 7.553, 7.282], [1.493, 9.559, 8.269], [9.659, 3.529, 0.688], [1.656, 8.793, 5.651], [1.265, 4.848, 9.692], [8.728, 3.818, 3.513], [9.553, 4.924, 6.172], [5.127, 7.812, 2.429], [6.9, 4.74, 1.407], [9.266, 6.206, 1.323], [6.952, 1.75, 7.338], [7.47, 0.866, 3.498], [9.924, 10.036, 4.58], [7.566, 8.98, 8.358], [4.774, 2.93, 8.109], [0.063, 8.385, 2.222], [2.132, 3.303, 7.555], [6.679, 7.225, 0.249], [9.533, 2.163, 5.582], [5.849, 7.614, 5.086], [4.965, 2.095, 0.667], [3.453, 4.619, 3.345], [2.498, 1.875, 1.606], [4.514, 9.131, 7.217], [4.035, 10.046, 1.65], [8.55, 5.943, 9.033], [5.231, 6.611, 7.406], [3.322, 2.278, 4.379], [0.871, 1.687, 9.375], [3.622, 5.144, 8.743], [1.175, 9.915, 0.54], [7.976, 6.823, 6.638], [0.6, 2.383, 2.965], [6.993, 3.294, 9.548], [4.257, 9.798, 4.523], [4.067, 7.736, 9.551], [7.706, 2.181, 1.355], [2.592, 7.298, 7.638], [1.349, 4.975, 2.163]], "Si": [[3.763, 1.098, 0.856], [3.671, 4.009, 7.683], [1.443, 8.364, 7.178], [0.423, 8.409, 0.629], [7.876, 0.648, 1.985], [4.218, 7.718, 7.924], [10.293, 0.782, 5.808], [1.711, 0.339, 9.416], [6.378, 3.041, 8.042]]}}, "structure_relaxed_by_dft": {"cubic_cell_side_angstrom": 10.308, "positions_angstrom": {"Al": [[2.791, 6.007, 2.509], [8.135, 9.931, 4.486], [1.05, 0.841, 2.092], [9.326, 2.713, 2.23], [4.674, 3.809, 4.331], [7.752, 5.911, 0.376], [8.589, 2.514, 9.799], [9.833, 3.686, 4.894], [0.255, 5.094, 0.799], [5.46, 9.189, 5.767], [6.301, 6.11, 6.147], [9.551, 6.639, 5.867], [2.854, 0.558, 4.645], [7.886, 0.282, 7.508], [5.012, 7.289, 0.685], [0.865, 3.348, 8.819], [3.78, 8.934, 2.95], [7.965, 9.544, 9.945], [6.501, 7.562, 3.472], [2.294, 2.985, 5.759], [8.642, 7.571, 8.249], [7.068, 4.57, 3.303], [9.087, 7.214, 2.853], [2.025, 3.475, 3.061], [2.667, 6.19, 9.755], [8.557, 4.731, 7.674], [1.011, 8.559, 3.949], [6.163, 3.147, 1.228]], "O": [[7.946, 8.586, 3.377], [1.903, 10.11, 3.334], [9.407, 8.46, 9.961], [3.674, 6.105, 0.995], [7.16, 9.844, 1.113], [10.147, 7.146, 4.333], [6.882, 4.392, 7.237], [1.375, 7.224, 0.169], [5.823, 3.267, 3.036], [9.52, 0.786, 1.85], [1.26, 3.938, 4.742], [9.441, 3.393, 8.41], [8.378, 0.829, 9.327], [3.25, 0.664, 9.661], [6.035, 4.936, 4.804], [7.65, 6.244, 3.364], [1.621, 1.185, 5.828], [9.593, 0.084, 7.061], [3.805, 4.071, 6.029], [2.522, 7.632, 3.21], [7.105, 9.874, 5.9], [10.273, 7.541, 7.276], [1.493, 9.546, 8.267], [9.654, 3.523, 0.677], [1.661, 8.782, 5.651], [1.254, 4.857, 9.671], [8.72, 3.813, 3.505], [9.536, 4.91, 6.159], [5.114, 7.807, 2.433], [6.903, 4.747, 1.398], [9.266, 6.203, 1.321], [6.938, 1.734, 7.327], [7.464, 0.87, 3.505], [9.925, 10.015, 4.576], [7.55, 8.96, 8.341], [4.753, 2.903, 8.092], [0.065, 8.382, 2.223], [2.117, 3.314, 7.54], [6.684, 7.244, 0.263], [9.528, 2.153, 5.573], [5.854, 7.606, 5.08], [4.958, 2.11, 0.659], [3.451, 4.613, 3.345], [2.496, 1.885, 1.614], [4.512, 9.122, 7.211], [4.033, 10.038, 1.643], [8.535, 5.933, 9.025], [5.214, 6.592, 7.389], [3.33, 2.273, 4.381], [0.867, 1.698, 9.361], [3.629, 5.129, 8.756], [1.167, 9.919, 0.544], [7.964, 6.795, 6.637], [0.597, 2.379, 2.958], [6.971, 3.278, 9.545], [4.259, 9.783, 4.52], [4.078, 7.736, 9.543], [7.704, 2.185, 1.35], [2.584, 7.278, 7.647], [1.356, 4.966, 2.154]], "Si": [[3.763, 1.107, 0.856], [3.664, 4.006, 7.677], [1.44, 8.351, 7.178], [0.422, 8.409, 0.627], [7.86, 0.651, 1.986], [4.212, 7.708, 7.918], [10.291, 0.775, 5.809], [1.704, 0.345, 9.407], [6.357, 3.024, 8.033]]}}, "run_times": ["melt and quench on the learned potential PET-MAD-S 1.6 (with VASP's single points, to correct its pressure), 6 runs (97 to 100 atoms): 5,612 to 6,192 s each on 4 vCPUs (AMD EPYC).", "r²SCAN+rVV10 relaxation in VASP, 6 runs (97 to 100 atoms): 151 to 378 s each on 16 vCPUs (AMD EPYC, Intel Xeon).", "r²SCAN response to a field in VASP, 4 runs (97 to 100 atoms): 363 to 1,011 s each on 16 vCPUs (AMD EPYC, Intel Xeon).", "r²SCAN+rVV10 force constants in VASP, 4 runs (97 to 100 atoms): 309 to 678 s each on 16 vCPUs (AMD EPYC, Intel Xeon).", "r²SCAN+rVV10 elastic constants in VASP, 6 runs (97 to 100 atoms): 539 to 882 s each on 16 vCPUs (AMD EPYC, Intel Xeon).", "HSE06 levels in VASP, 4 runs (97 to 100 atoms): 87 to 207 s each on 16 vCPUs (AMD EPYC).", "r²SCAN optical spectrum in VASP, 4 runs (97 to 100 atoms): 285 to 502 s each on 16 vCPUs (AMD EPYC, Intel Xeon)."]}